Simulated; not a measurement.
{"formula": "Pb2(SeO4)F2", "space_group": "C2/c", "property": "electric field gradients and quadrupole couplings", "method": {"name": "r²SCAN", "program": "dft", "known_error": "In our tests on 74 crystals, 83 quadrupole couplings of various elements lay typically 10% from the measured ones, and within 25% four times in five, though small ones can be far off."}, "notes": ["The gradients are for atoms at rest. Vzz is the tensor's principal value of largest size. A coupling is the size of eQVzz/h, for the isotope's tabulated quadrupole moment Q (Stone, IAEA, INDC(NDS)-0833, 2021). A site's number counts its element's sites in the structure's order.", "Spin–orbit coupling is left out, which can move the gradients at and beside Pb. In our tests it moved some heavy elements' by next to nothing, and Bi's in Bi₂Se₃ by over half.", "We haven't compared a gradient at Pb with measurement, so the known error doesn't cover it.", "The remaining notes are on the crystal's structure and ground state.", "The gap in r²SCAN is typically 20 to 30% too narrow, by our tests.", "With spin–orbit coupling a gap in r²SCAN is usually too narrow, so it needn't be nearer the real one than the gap without."], "caution": "Some of these results are doubtful; see the notes after them.", "values": {"sites": {"Pb": {"Vzz_1e21_V_per_m2": 5.63, "asymmetry": 0.76}, "Se": {"Vzz_1e21_V_per_m2": 2.43, "asymmetry": 0.81}, "O1": {"Vzz_1e21_V_per_m2": 16.8, "asymmetry": 0.3, "Vzz_axis": "towards a neighbouring Se", "isotope": "17O", "quadrupole_coupling_size_MHz": 10.4, "highest_NQR_line_MHz": 3.06}, "O2": {"Vzz_1e21_V_per_m2": 17.3, "asymmetry": 0.08, "Vzz_axis": "towards a neighbouring Se", "isotope": "17O", "quadrupole_coupling_size_MHz": 10.7, "highest_NQR_line_MHz": 3.21}, "F": {"Vzz_1e21_V_per_m2": -1.69, "asymmetry": 0.86}}}, "structure": {"cell": {"a": 14.172, "b": 4.613, "c": 8.825, "beta": 108.74}, "sites": [["Pb", "8f", 0.1606, 0.0108, 0.0781], ["Se", "4e", 0, 0.4592, 0.25], ["O", "8f", 0.0072, 0.2448, 0.4043], ["O", "8f", 0.1016, 0.3431, 0.7922], ["F", "8f", 0.2472, 0.4508, 0.6198]], "relaxed_in": "r²SCAN", "starting_structure": "a calculated one from the Open Quantum Materials Database"}, "ground_state": {"method": "r²SCAN", "program": "dft", "energy_above_hull_meV_per_atom": 0, "magnetic_order": "none"}, "notes_on_the_results": {"notes": ["By Löwdin's projections, O1's p orbital along the axis of Vzz holds 1.37 electrons, and the two across it 1.80 each on average; O2's p orbital along the axis of Vzz holds 1.36 electrons, and the two across it 1.80 each on average. These counts move charge from anions to cations, so they compare only between sites with like neighbours, and to about 0.03 electron. In our tests such counts followed large changes of a gradient, but not always those of about 10%.", "Where the asymmetry is near 1, Vzz's sign and axis say little."]}, "run_times": {"this_property": ["r²SCAN single point with electric field gradients (18 atoms, 144 k-points): 9 s on 16 vCPUs (AMD EPYC).", "r²SCAN single point (18 atoms, 144 k-points): 11 s on 16 vCPUs (AMD EPYC).", "Together these used 5.3 vCPU-minutes."]}}